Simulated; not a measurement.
{"formula": "Rb3CmSb2O6", "space_group": "P-3m1", "property": "relaxed structure and formation energy", "method": {"name": "r²SCAN", "program": "dft", "known_error": "On compounds of Pa to Cm in our tests, with or without rVV10, it missed over 50 measured formation enthalpies by 0.07 to 0.08 eV per atom and 147 volumes by 2.2% on average."}, "notes": ["DFT took every step of the relaxation. No distortion of lower symmetry was looked for, except any that an order of spins or orbitals brings, so the crystal may be unstable against one.", "The values with spin–orbit coupling rest on a further run, with no atom moved and the spins started along c. All the others leave it out. With Pa to Cm we haven't tested the coupling's effect on the formation energy against measurement, and it can differ much between functionals and between programs.", "The hull is built from a list of measured and predicted phases of these elements, in the same method. Most of those were relaxed by a learned potential and then loosely by DFT, which in a few left the potential's cell as it was.", "In our tests the cohesive energies of Th to Cm missed by up to 1 eV per atom.", "The density takes Cm's mass number as 247.", "A label such as Rb1 counts that element's sites, in the structure's order.", "Our list of phases has no other structure of this formula, so none was compared.", "Nearly all the compounds of Cm from which the hull is built are copies of like elements' compounds, so a missing competing phase is likelier than usual.", "Curium has no stable isotope, so this crystal is radioactive.", "Its gap is called direct or indirect in the zone of the magnetic cell, which is twice as large as the crystal's primitive cell and folds its bands.", "The gap in r²SCAN is typically 20 to 30% too narrow, by our tests.", "With spin–orbit coupling a gap in r²SCAN is usually too narrow, so it needn't be nearer the real one than the gap without.", "r²SCAN can choose the wrong magnetic order, or give one to a crystal that really has none."], "structure": {"cell": {"a": 6.213, "c": 7.496}, "sites": [["Rb", "1a", 0, 0, 0], ["Rb", "2d", "1/3", "2/3", 0.3458], ["Cm", "1b", 0, 0, 0.5], ["Sb", "2d", "1/3", "2/3", 0.8102], ["O", "6i", 0.1754, 0.8246, 0.6861]], "relaxed_in": "r²SCAN", "before_relaxation": {"source": "a guess, made by putting other elements into another crystal's structure, with its cell estimated from like compounds, by learned potentials and a fit to DFT's volumes", "space_group": "P-3m1", "cell": {"a": 6.209, "c": 7.586}, "sites": [["Rb", "1a", 0, 0, 0], ["Rb", "2d", "1/3", "2/3", 0.3431], ["Cm", "1b", 0, 0, 0.5], ["Sb", "2d", "1/3", "2/3", 0.8049], ["O", "6i", 0.174, 0.826, 0.6832]]}}, "values": {"formation_energy_eV_per_atom": -2.085, "energy_above_hull_meV_per_atom": 0, "cohesive_energy_eV_per_atom": 4.43, "band_gap_eV": 2.7, "gap_is_direct": false, "least_direct_gap_eV": 2.94, "density_g_per_cm3": 5.59, "volume_Å3_per_atom": 20.88, "magnetic_order": "antiferromagnetic", "kind_of_order_is_decided_in_this_method": true, "net_moment_μB_per_formula_unit": 0.0, "formation_energy_with_spin_orbit_eV_per_atom": -2.074, "band_gap_with_spin_orbit_eV": 2.34, "dimensions_of_bonding": 3, "is_polar": false, "nearest_neighbours_Å": {"Sb–O": 1.94, "Cm–O": 2.35, "Rb–O": 3.02}, "neighbours": {"Rb1": "6 O at 3.02 Å", "Rb2": "9 O (3 at 3.07 and 6 at 3.12 Å)", "Cm": "6 O at 2.35 Å [CmO₆ octahedron]", "Sb": "3 O at 1.94 Å [SbO₃ trigonal pyramid]", "O": "1 Sb at 1.94 Å, 1 Cm at 2.35 Å and 4 Rb (1 at 3.02, 1 at 3.07 and 2 at 3.12 Å)"}, "shortest_distances_of_other_pairs_Å": {"Rb–Sb": 3.48, "Rb–Cm": 3.75}, "lowest_mixture_of_other_formulas": [{"formula": "Rb4Sb2O5", "space_group": "Pnma", "share_of_atoms": 0.655, "formation_energy_eV_per_atom": -1.651, "structure_is_from": "the Materials Project"}, {"formula": "Cm3SbO7", "space_group": "Cmcm", "share_of_atoms": 0.306, "formation_energy_eV_per_atom": -3.004, "structure_is_by_analogy": true}, {"formula": "RbSb2", "space_group": "C2/m", "share_of_atoms": 0.024, "formation_energy_eV_per_atom": -0.421, "structure_is_from": "the Materials Project"}, {"formula": "RbSbO2", "space_group": "C2/c", "share_of_atoms": 0.016, "formation_energy_eV_per_atom": -1.634, "structure_is_from": "the Materials Project"}], "energy_above_that_mixture_meV_per_atom": -50}, "notes_on_the_results": {"notes": ["Through its 6 O, Cm shares corners with 6 Sb. Through its 3 O, Sb shares corners with 3 Cm. That count leaves out Rb.", "The formation energy is relative to bcc Rb, antiferromagnetic distorted double hcp Cm, rhombohedral Sb and O₂ molecules.", "The relaxed crystal is itself among the listed phases, one built by analogy with a form of Rb₃SmSb₂O₆."]}, "run_times": {"relaxation_and_ground_state": ["r²SCAN single point, 6 runs (spin-polarised): from 26 s (12 atoms, 36 k-points, light settings) to 81 s (12 atoms, 144 k-points) on 4 vCPUs (Intel Xeon), summing to 4.8 min.", "r²SCAN single point, 2 runs (24 atoms, spin-polarised): 6 s (24 k-points, light settings) and 78 s (72 k-points) on 16 vCPUs.", "r²SCAN relaxation (12 atoms, 36 k-points, spin-polarised, 5 steps): 68 s on 4 vCPUs (Intel Xeon).", "r²SCAN single point with band energies, 4 runs (24 atoms, spin-polarised): from 36 s (72 k-points, bands at 31 k-points) to 79 s (72 k-points, bands at 9 k-points) on 16 vCPUs, summing to 3.4 min.", "r²SCAN+SOC single point with band energies, 2 runs (24 atoms, 18 k-points): 1.7 min (bands at 14 k-points) and 43 min (with a search for the band edges over many further k-points) on 16 vCPUs.", "Together these used 14 vCPU-hours."]}}